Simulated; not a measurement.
{"formula": "VWAs4", "space_group": "Cm", "property": "magnetic ground state among collinear orders", "method": {"name": "r²SCAN", "program": "dft", "known_error": "On metals of V to Ni other than oxides and halides in our tests, it told rightly whether a magnet has a net moment or is an antiferromagnet in 82 of 96, made strong magnets' net moments 14% too large on average, and gave moments to 13 of 22 that have no magnetic order. Its competing phases and elements may have used any of our builds. Put on one zero, their energies agreed within 0.13 meV per atom in nine of ten, but about one magnetic run in fifty ended in another state."}, "notes": ["The moments are spins alone, and a site's is that within a sphere whose radius is about 0.4 of its atom's shortest bond.", "A label such as As2 counts that element's sites, in the structure's order.", "The values with spin–orbit coupling rest on a further run, with no atom moved and the spins started along c. All the others leave it out.", "The polarisation is averaged over about 0.1 eV.", "Moments that are too large can reverse the polarisation's sign, as they do in iron.", "In our tests r²SCAN made most magnetic metals' net moments too large, a few by over half. A weak moment can be several times too large, and even a large one may not be real."], "caution": "Some of these results are doubtful; see the notes after them.", "values": {"magnetic_order": "ferromagnetic", "kind_of_order_is_decided_in_this_method": true, "net_moment_μB_per_formula_unit": 0.71, "magnetisation_T": 0.083, "site_moments_μB": {"V": 0.67, "W": 0.12, "As2": -0.03, "As3": -0.04, "As4": -0.05}, "spin_polarisation_at_fermi_level_percent": 24, "with_spin_orbit": {"sizes_of_spin_moments_μB": {"V": 0.68}, "net_spin_moment_μB_per_formula_unit": 0.74}, "without_it_on_the_same_k_points": {"sizes_of_spin_moments_μB": {"V": 0.69}, "net_spin_moment_μB_per_formula_unit": 0.75}, "list_of_orders": [{"order": "parallel spins", "energy_meV_per_magnetic_atom": 0}, {"order": "spins opposed in none of the V–V pairs at 3.32 Å, none at 4.84 Å, none at 6.64 Å and half at 6.84 Å", "energy_meV_per_magnetic_atom": 8.0}, {"order": "spins opposed in none of the V–V pairs at 3.32 Å, all at 4.84 Å, none at 6.64 Å and none at 6.84 Å", "energy_meV_per_magnetic_atom": 13.2}, {"order": "spins opposed in none of the V–V pairs at 3.32 Å, all at 4.84 Å, none at 6.64 Å and all at 6.84 Å", "energy_meV_per_magnetic_atom": 17.2}, {"order": "spins opposed in all of the V–V pairs at 3.32 Å, half at 4.84 Å, none at 6.64 Å and half at 6.84 Å (0.3 μB on V)", "energy_meV_per_magnetic_atom": 40}]}, "structure": {"cell": {"a": 9.1, "b": 3.322, "c": 7.589, "beta": 119.79}, "sites": [["V", "2a", 0, 0, 0], ["W", "2a", 0.3124, 0, 0.3978], ["As", "2a", 0.0139, 0, 0.6723], ["As", "2a", 0.3042, 0, 0.7362], ["As", "2a", 0.5589, 0, 0.3007], ["As", "2a", 0.7516, 0, 0.0934]], "relaxed_in": "r²SCAN", "starting_structure": "a calculated one from the Open Quantum Materials Database"}, "ground_state": {"method": "r²SCAN", "program": "dft", "energy_above_hull_meV_per_atom": 0}, "notes_on_the_results": {"notes": ["By their coarse meshes of k-points, the list's energies can be several meV off.", "This is the lowest state found from nine collinear starts. The list's distances and energies, per V, are from rougher runs with fewer k-points, on the structure relaxed from parallel spins. With the two compared states relaxed and with the full k-points, the best other state of short period (spins opposed in none of the pairs at 3.32 Å, all at 4.84 Å, none at 6.64 Å and none at 6.84 Å) lies 14.6 meV per V higher. An order that turns over less often, as with two layers up and two down, or unevenly, as with one spin in four, lies closer to parallel spins, at +9.2 meV per V with the full k-points, but isn't counted as the best other state. The list leaves out further states, from +17.6 up."]}}